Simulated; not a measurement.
{"formula": "Rb3NaF4", "space_group": "I4/mmm", "property": "refractive index and optical absorption", "method": {"name": "r²SCAN by independent particles, moved to HSE06's gap, without excitons, local fields, phonons or spin–orbit coupling", "program": "dft", "known_error": "In our tests on 54 crystals with direct gaps over 1.2 eV, it missed the refractive index measured below the gap by 3% on average, while Abbe numbers were about a quarter too high, and absorption near the edge was often only half the measured."}, "notes": ["The onsets rest on HSE06's gap, which is too narrow in such halides, and leave out excitons, which lower a real edge and so take back part of that error. In our tests on five, that gap lay from 1.5 eV under the measured edge of absorption to 0.3 above it.", "The remaining notes are on the crystal's structure and ground state.", "The gap of a halide in r²SCAN is typically 25 to 35% too narrow, by our tests."], "values": {"refractive_index_at_long_wavelengths": 1.42, "electronic_permittivity": 2.01, "refractive_index_at_589_nm": 1.42, "birefringence_at_long_wavelengths": 0.005, "birefringence_at_589_nm": 0.005, "abbe_number": 91, "onset_of_direct_absorption_at_1_per_μm_eV": 7.63, "onset_above_band_gap_eV": 0.17, "onset_of_direct_absorption_at_10_per_μm_eV": 8.49, "direct_absorption_at_589_nm_per_μm": 0, "efficiency_of_an_ideal_solar_cell_0.5_μm_thick_by_direct_absorption_percent": 0.0}, "structure": {"cell": {"a": 5.451, "c": 10.881}, "sites": [["Rb", "2a", 0, 0, 0], ["Rb", "4d", 0, 0.5, 0.25], ["Na", "2b", 0, 0, 0.5], ["F", "4c", 0, 0.5, 0], ["F", "4e", 0, 0, 0.2912]], "relaxed_in": "r²SCAN", "starting_structure": "a calculated one from the Alexandria database"}, "ground_state": {"method": "r²SCAN", "program": "dft", "energy_above_hull_meV_per_atom": 67, "magnetic_order": "none"}, "notes_on_the_results": {"notes": ["Every transition is moved up by 1.28 eV, which makes the least direct gap 7.48 eV, as in HSE06. The band gap in HSE06 is 7.46 eV, and without phonons nothing is absorbed between the two.", "The transition across r²SCAN's least direct gap, at Γ, is weak: its Kane energy 2|p|²/m is 0.98 eV, as a mean over polarisations (0.15 across c and 2.6 along c). That is summed over the 3 transitions within about 0.03 eV of the lowest. The first transition at that point whose mean Kane energy is 1 eV or more lies 0.18 eV higher.", "Some polarisation reaches 1 per μm at 7.51 eV, and at 7.67 eV all of them do, a spread of 0.16 eV. By axis, it is first reached at 7.67 eV across c and 7.51 eV along c.", "Up to 14 eV, the mean ε₂, smoothed by 0.1 eV, has peaks of 1.3 at 11.2 eV and 1.5 at 12.2 eV."]}, "run_times": {"this_property": ["HSE06 single point with band energies (8 atoms, 32 k-points, bands at 3 k-points): 8 s on 16 vCPUs (Intel Xeon).", "r²SCAN single point with independent-particle optics (8 atoms, 5×5×5 k-mesh, 66 bands, k·p interpolation between the k-points): 24 s on 4 vCPUs (Intel Xeon).", "r²SCAN single point with independent-particle optics (8 atoms, 5×5×5 k-mesh, 1 k-point for the optics, 21 empty bands): 11 s on 4 vCPUs (Intel Xeon).", "Together these used 4.5 vCPU-minutes."]}}